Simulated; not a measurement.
{"material": "CuAu(101) on Nb₂O₅(100) (B-type pentoxide structure)", "family": "metal films on oxides and halides", "design": {"metal": "CuAu(101)", "substrate": "Nb2O5(100)"}, "interface": "CuAu(101) on Nb₂O₅(100) (B-type pentoxide structure)", "metal_structure": "L1₀", "model": "A clean film on a clean face, at 0 K. It is strained to a common cell with at least six of its atoms to a layer, and never to a smaller one or a multiple of that, even where the two lattices match, so it usually meets the face at many different sites. The work of adhesion is the work to part them, or twice the metal's surface energy if that is less. The contact angle follows from it by the Young–Dupré equation.", "method": "r²SCAN+rVV10 with PAW at 450 eV, in the DFT code. The learned potential PET-MAD searched for the face's reconstruction and the film's placing, and DFT relaxed the lowest that it found, with the ceramic's lower half held and the film's outer layers rigid. There is no dipole correction. Each material's crystal and surface energy, and an insulator's band edges, were calculated once beforehand, and aren't among this design's timed runs.", "check_against_measurements": {"summary": "The work of adhesion was compared with published wetting, mostly read at second hand (Harding 1970, Ogino 1973, Li 1992, Gladkikh 2015, and others). Nearly all is of liquid drops, whose works were divided by 0.78, the median ratio of the liquids' measured tensions to the calculated surface energies. On 46 pairs, changes were 0.73 J/m² off, against 0.84 for predicting none, but changes of substrate alone were no better than predicting none, and Fe, Co and Ni on silica came out about 1 J/m² too low. So the least change is supported only for a change of metal. A single contact angle, fitted to all pairs, does better, at 0.60. Pairs that reacted in the laboratory were left out, though some are allowed here, such as Ti on MgO. The angle was not scored, and the height and the barrier are unchecked. Three pairs that were found later, on Y₂O₃ and BaTiO₃, were missed by 0.4 to 0.6 J/m², and leave those figures nearly as they are. Only 16 of the listed crystals were compared, so the rest are unchecked, as are films of Sb, Bi and compounds.", "properties": {"work of adhesion": {"bar": "missed, with an error in a change of 0.73 J/m² where at most 0.45 was allowed, and 73% of signs right where 80% were needed", "least_change_taken_as_resolved": "0.8 J/m²"}}, "failed": {"a work of adhesion's change between two substrates": "an error in a change of 0.68 J/m², against a bar of 0.45 and 0.60 for predicting no change"}}, "warnings": ["A barrier below about 1 eV may be no barrier at all, since r²SCAN's Fermi level stops near its own conduction edge, which lies up to 0.8 eV below HSE06's.", "There is no Hubbard U, and no spin unless the metal is a magnet, so electrons that pass to the oxide's cations are poorly described.", "The film is perfectly ordered, and none of its elements is let gather at a face. Its contact angle is only formal."], "work_of_adhesion_J_per_m2": 0.85, "work_to_part_J_per_m2": 0.85, "work_to_part_before_sides_relax_J_per_m2": 1.0, "work_to_part_by_PET_MAD_J_per_m2": 0.61, "given_back_as_sides_relax_J_per_m2": {"film": 0.04, "ceramic": 0.11}, "contact_angle_degrees": 113, "metal_surface_energy_J_per_m2": 1.41, "ceramic_surface_energy_mean_of_both_faces_J_per_m2": 1.17, "first_layer_above_highest_ceramic_atom_angstrom": 2.1, "first_layer_to_nearest_ceramic_atom": {"Au–O": {"least_angstrom": 2.42, "mean_angstrom": 2.91, "film_atoms": 4, "film_atoms_near_the_least": 2, "near_means_within_angstrom": 0.35}, "Au–Nb": {"least_angstrom": 3.25, "mean_angstrom": 3.38, "film_atoms": 4, "film_atoms_near_the_least": 4, "near_means_within_angstrom": 0.35}, "Cu–O": {"least_angstrom": 1.99, "mean_angstrom": 2.66, "film_atoms": 4, "film_atoms_near_the_least": 2, "near_means_within_angstrom": 0.35}, "Cu–Nb": {"least_angstrom": 3.36, "mean_angstrom": 3.4, "film_atoms": 4, "film_atoms_near_the_least": 4, "near_means_within_angstrom": 0.35}}, "in_the_top_angstrom_of_a_cell_of_the_bare_face": "4 O and 2 Nb", "area_angstrom2": 54.0, "film_principal_strains": [0.0632, -0.0158], "angle_as_laid_between_film_shortest_in_plane_bond_and_face_shortest_repeat_degrees": 29.7, "k_mesh": [5, 3, 1], "electron_barrier_with_HSE06_edges_eV": 0.36, "ceramic_HSE06_gap_on_its_mesh_eV": 4.18, "barrier_range_over_the_middle_atoms_eV": 0.11, "barrier_definition": "The bulk's HSE06 conduction edge, lined up on the electrostatic potential at the slab's middle atoms, less the slab's r²SCAN+rVV10 Fermi level. The range is the span of those atoms' line-ups. That span is between single sites of a thin, relaxed slab, and isn't the mean's error. In 173 test designs the innermost atoms alone moved the mean by at most about 0.25 eV.", "bulk_HSE06_and_r2SCAN_edges_seconds_on_16_CPUs": 34, "crystals": ["Nb₂O₅ is indexed in C2/c, with a = 12.775 Å, b = 4.868 Å, c = 5.549 Å, β = 105.1°, as DFT relaxed it. It started from the Crystallography Open Database's entry 1528678, which PET-MAD relaxed first.", "CuAu is indexed in P4/mmm, with a = 2.845 Å, c = 3.533 Å, as DFT relaxed it. It started from the Crystallography Open Database's entry 9004223, which PET-MAD relaxed first."], "structure_relaxed_by_PET_MAD": {"cell_angstrom": [[0.0, 5.549, 0.0], [-9.736, 0.0, 0.0], [0.0, 0.0, 31.272]], "elements": ["O", "O", "O", "O", "Nb", "Nb", "Nb", "Nb", "O", "O", "O", "O", "O", "O", "O", "O", "O", "O", "O", "O", "Nb", "Nb", "Nb", "Nb", "O", "O", "O", "O", "O", "O", "O", "O", "Nb", "Nb", "Nb", "Nb", "O", "O", "O", "O", "O", "O", "O", "O", "O", "O", "O", "O", "Nb", "Nb", "Nb", "Nb", "O", "O", "O", "O", "Cu", "Cu", "Cu", "Cu", "Au", "Au", "Au", "Au", "Cu", "Cu", "Cu", "Cu", "Au", "Au", "Au", "Au", "Cu", "Cu", "Cu", "Cu", "Au", "Au", "Au", "Au", "Cu", "Cu", "Cu", "Cu", "Au", "Au", "Au", "Au"], "positions_angstrom": [[-0.161, 3.456, 5.5], [-5.029, 3.456, 5.5], [-4.705, 0.683, 5.501], [-9.573, 0.683, 5.501], [-3.788, 4.612, 6.29], [-8.656, 4.612, 6.29], [-1.082, 1.837, 6.291], [-5.95, 1.837, 6.291], [-2.546, 3.198, 6.31], [-7.414, 3.198, 6.31], [-2.32, 0.423, 6.31], [-7.188, 0.423, 6.31], [-0.503, 1.952, 8.089], [-5.371, 1.952, 8.089], [-4.365, 4.726, 8.088], [-9.233, 4.726, 8.088], [-2.711, 1.088, 9.42], [-7.579, 1.088, 9.42], [-2.157, 3.862, 9.42], [-7.025, 3.862, 9.42], [-1.182, 2.398, 9.815], [-6.05, 2.398, 9.815], [-3.686, 5.172, 9.814], [-8.554, 5.172, 9.814], [-0.35, 0.518, 10.628], [-5.218, 0.518, 10.628], [-4.518, 3.292, 10.628], [-9.386, 3.292, 10.628], [-2.09, 2.227, 11.745], [-6.956, 2.234, 11.745], [-2.784, 5.007, 11.741], [-7.648, 5.006, 11.75], [-1.235, 0.33, 12.503], [-6.104, 0.337, 12.502], [-3.635, 3.11, 12.496], [-8.502, 3.107, 12.517], [-0.277, 4.422, 12.935], [-5.159, 4.425, 12.954], [-4.579, 1.65, 12.948], [-9.466, 1.651, 12.939], [-2.931, 3.575, 14.277], [-7.871, 3.532, 14.339], [-1.905, 0.722, 14.312], [-6.795, 0.839, 14.283], [-4.66, 5.333, 15.912], [-9.688, 5.024, 16.145], [-0.085, 2.24, 16.02], [-5.08, 2.571, 16.03], [-3.563, 3.694, 16.007], [-8.414, 3.61, 16.106], [-1.348, 0.841, 16.068], [-6.164, 0.916, 16.017], [-2.62, 2.123, 16.763], [-7.415, 2.133, 17.031], [-2.373, 4.886, 17.035], [-7.122, 4.93, 16.75], [-2.445, 4.897, 19.037], [-9.781, 6.335, 19.232], [-4.901, 3.566, 19.23], [-7.331, 7.659, 19.037], [-4.865, 6.265, 19.183], [-2.412, 7.631, 19.208], [-7.283, 4.855, 19.211], [-9.718, 3.495, 19.17], [-3.382, 6.52, 21.367], [-10.706, 7.892, 21.361], [-5.83, 5.127, 21.371], [-8.257, 3.74, 21.359], [-3.386, 3.758, 21.34], [-10.704, 5.111, 21.351], [-5.842, 7.897, 21.344], [-8.251, 6.524, 21.347], [-1.898, 3.947, 23.556], [-9.2, 5.334, 23.556], [-4.332, 8.108, 23.556], [-6.766, 6.721, 23.556], [-4.332, 5.334, 23.556], [-1.898, 6.721, 23.556], [-6.766, 3.947, 23.556], [-9.2, 8.108, 23.556], [-2.856, 5.584, 25.772], [-10.158, 6.971, 25.772], [-5.29, 4.197, 25.772], [-7.724, 8.358, 25.772], [-2.856, 8.358, 25.772], [-10.158, 4.197, 25.772], [-5.29, 6.971, 25.772], [-7.724, 5.584, 25.772]]}, "structure_relaxed_by_DFT": {"cell_angstrom": [[0.0, 5.549, 0.0], [-9.736, 0.0, 0.0], [0.0, 0.0, 31.272]], "elements": ["O", "O", "O", "O", "Nb", "Nb", "Nb", "Nb", "O", "O", "O", "O", "O", "O", "O", "O", "O", "O", "O", "O", "Nb", "Nb", "Nb", "Nb", "O", "O", "O", "O", "O", "O", "O", "O", "Nb", "Nb", "Nb", "Nb", "O", "O", "O", "O", "O", "O", "O", "O", "O", "O", "O", "O", "Nb", "Nb", "Nb", "Nb", "O", "O", "O", "O", "Cu", "Cu", "Cu", "Cu", "Au", "Au", "Au", "Au", "Cu", "Cu", "Cu", "Cu", "Au", "Au", "Au", "Au", "Cu", "Cu", "Cu", "Cu", "Au", "Au", "Au", "Au", "Cu", "Cu", "Cu", "Cu", "Au", "Au", "Au", "Au"], "positions_angstrom": [[-0.161, 3.456, 5.5], [-5.029, 3.456, 5.5], [-4.705, 0.683, 5.501], [-9.573, 0.683, 5.501], [-3.788, 4.612, 6.29], [-8.656, 4.612, 6.29], [-1.082, 1.837, 6.291], [-5.95, 1.837, 6.291], [-2.546, 3.198, 6.31], [-7.414, 3.198, 6.31], [-2.32, 0.423, 6.31], [-7.188, 0.423, 6.31], [-0.503, 1.952, 8.089], [-5.371, 1.952, 8.089], [-4.365, 4.726, 8.088], [-9.233, 4.726, 8.088], [-2.711, 1.088, 9.42], [-7.579, 1.088, 9.42], [-2.157, 3.862, 9.42], [-7.025, 3.862, 9.42], [-1.182, 2.398, 9.815], [-6.05, 2.398, 9.815], [-3.686, 5.172, 9.814], [-8.554, 5.172, 9.814], [-0.35, 0.518, 10.628], [-5.218, 0.518, 10.628], [-4.518, 3.292, 10.628], [-9.386, 3.292, 10.628], [-2.089, 2.232, 11.721], [-6.958, 2.243, 11.724], [-2.784, 5.01, 11.716], [-7.648, 5.013, 11.73], [-1.246, 0.361, 12.523], [-6.117, 0.367, 12.527], [-3.622, 3.139, 12.513], [-8.49, 3.137, 12.543], [-0.27, 4.443, 12.922], [-5.145, 4.449, 12.942], [-4.592, 1.673, 12.932], [-9.477, 1.671, 12.935], [-2.904, 3.564, 14.253], [-7.853, 3.547, 14.314], [-1.939, 0.714, 14.291], [-6.801, 0.85, 14.27], [-4.664, 5.324, 15.829], [-9.699, 5.018, 16.108], [-0.068, 2.229, 15.91], [-5.065, 2.561, 16.022], [-3.566, 3.734, 15.993], [-8.421, 3.64, 16.109], [-1.346, 0.883, 16.057], [-6.152, 0.944, 16.027], [-2.61, 2.137, 16.727], [-7.43, 2.125, 16.99], [-2.373, 4.883, 16.998], [-7.112, 4.925, 16.71], [-2.452, 4.909, 18.984], [-9.797, 6.375, 19.163], [-4.91, 3.594, 19.16], [-7.322, 7.691, 18.981], [-4.87, 6.277, 19.098], [-2.409, 7.642, 19.137], [-7.285, 4.873, 19.145], [-9.708, 3.506, 19.095], [-3.398, 6.544, 21.286], [-10.712, 7.915, 21.282], [-5.836, 5.152, 21.292], [-8.266, 3.771, 21.283], [-3.385, 3.768, 21.246], [-10.706, 5.122, 21.253], [-5.843, 7.909, 21.248], [-8.256, 6.542, 21.251], [-1.885, 3.921, 23.431], [-9.188, 5.308, 23.431], [-4.32, 8.083, 23.431], [-6.754, 6.696, 23.431], [-4.32, 5.308, 23.431], [-1.886, 6.696, 23.431], [-6.754, 3.921, 23.431], [-9.188, 8.083, 23.431], [-2.843, 5.559, 25.647], [-10.145, 6.946, 25.647], [-5.277, 4.171, 25.647], [-7.711, 8.333, 25.647], [-2.843, 8.333, 25.647], [-10.145, 4.171, 25.647], [-5.277, 6.946, 25.647], [-7.711, 5.559, 25.647]]}, "run_times": ["search of a film's placings with PET-MAD (88 atoms): 59 s on 16 vCPUs (Intel Xeon).", "r²SCAN+rVV10 relaxation of a slab, 5 runs (32 to 88 atoms): 43 to 225 s each on 16 vCPUs (AMD EPYC, Intel Xeon).", "r²SCAN+rVV10 levels of a slab (88 atoms): 108 s on 16 vCPUs (Intel Xeon)."]}